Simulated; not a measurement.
{"formula": "Tl3Mg2UTe6", "space_group": "C2/m", "property": "magnetic ordering temperature, exchange couplings and magnons", "method": {"name": "r²SCAN linear response, with a classical Monte Carlo", "program": "The DFT code and UppASD 6.0.2", "known_error": "Our tests had too few crystals with such spins to give its error."}, "notes": ["These values belong to the calculated collinear order, which may well not be the real one, and another order would have others.", "The spins are turned slightly, with all the electrons free to relax, and the energy is mapped on E = −Σ J e·e over pairs of unit vectors, so a positive J favours parallel spins.", "The response is on a k-mesh of 45 points, with 252 empty bands and a smearing of 0.05 eV.", "The Curie–Weiss temperature is much rougher than an ordering temperature, and can have the wrong sign where couplings compete.", "With the same couplings, quantum spins S would have mean-field and Curie–Weiss temperatures (S + 1)/S times as large as these classical ones.", "The remaining notes are on the crystal's structure and ground state.", "A partly filled 5f shell has several states in r²SCAN, and a calculation can end in one that is up to 0.1 eV per atom above the lowest, with another gap and another ranking of the magnetic orders.", "The ground state's moments on uranium are the spins alone, without the orbital moments that spin–orbit coupling brings. The real moments on uranium, and their order, may be quite different, or they may vanish.", "With moments on an open 5f shell, the gap in r²SCAN+rVV10 was typically one to two thirds of HSE06's in our tests, both without spin–orbit coupling, which may narrow them.", "r²SCAN+rVV10 can choose the wrong magnetic order, or give one to a crystal that really has none."], "caution": "Some of these results are doubtful; see the notes after them.", "structure": {"cell": {"a": 7.435, "b": 12.887, "c": 8.422, "beta": 107.05}, "sites": [["Tl", "2a", 0, 0, 0], ["Tl", "4g", 0, 0.3343, 0], ["Mg", "4h", 0, 0.1671, 0.5], ["U", "2d", 0, 0.5, 0.5], ["Te", "4i", 0.2366, 0, 0.7113], ["Te", "8j", 0.2368, 0.3333, 0.709]], "relaxed_in": "r²SCAN+rVV10", "starting_structure": "a calculated one from the Alexandria database"}, "values": {"neel_temperature_K": null}, "ground_state": {"method": "r²SCAN+rVV10", "program": "dft", "energy_above_hull_meV_per_atom": 17, "magnetic_order": "antiferromagnetic"}, "notes_on_the_results": {"notes": ["Because of the f moments of U, none of the figures below is given as a value.", "In this calculation it is an insulator. Its spins are U 1.13 μB, with what they induce around them. Spin–orbit coupling is left out, and the functional describes the f moments of U badly, so what follows may be far from the truth.", "The chief couplings in meV, each with the first atom's number of such neighbours and how their spins lie: U–U −2.29 (6 at 7.44 Å, parallel), −1.90 (2 at 8.42 Å, opposed), −1.90 (2 at 9.46 Å, opposed), −2.25 (4 at 10.39 Å, opposed), −3.86 (2 at 12.76 Å, opposed).", "All of one atom's couplings add up to: U −2.15 meV. In such a sum each counts as positive where it favours this order. The model fades them out between 7 and 14 Å, and each sum is of the faded ones, though the chief couplings are given whole. In the model, parallel spins lie 11 meV per spin above this order, with the structure held.", "Cooled in UppASD, the model ends in a spiral or canted state, 5.8 meV per spin below this order. In that state the U–U pairs at 7.44 Å that are parallel in this order have a mean cosine of −0.48, and the U–U pairs at 8.42 Å that are opposed in this order have a mean cosine of +0.31.", "In a classical Monte Carlo (UppASD) the cooled state orders at 21 K, against 36 K in mean field. That state isn't the collinear order that was calculated. Couplings from small turns may not hold so far from the calculated order, so they suggest only that turning some spins would lower it. The order's stiffness depends on distant couplings, which fade out of the model between 7 and 14 Å, so the Monte Carlo's figure is rough. The Curie–Weiss temperature is −97 K for these classical spins.", "In our tests this response put near neighbours' couplings up to about 4 meV too far in favour of the order that it started from. With couplings as weak as these, that can decide whether the order is stable, and raise its temperature and its magnons' energies and speeds.", "The remaining notes are on the crystal's structure and ground state.", "The ground state's band edges weren't searched for again with spin–orbit coupling, so its gap with that may be too wide."]}, "run_times": {"this_property": ["r²SCAN single point (24 atoms, 30 k-points, spin-polarised, light settings): 29 s on 16 vCPUs (Intel Xeon).", "r²SCAN single point with exchange couplings (24 atoms, 45 k-points, spin-polarised): 13 min on 32 vCPUs (Intel Xeon).", "UppASD, classical Heisenberg Monte Carlo temperature scan with the model's ground state (2 spins and 30 couplings per cell, supercells of some thousands of spins): 46 s on 16 vCPUs (AMD EPYC).", "Together these used 7.2 vCPU-hours."]}}